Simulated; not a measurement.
{"material": "MoS₂ on Mo₀.₂₅W₀.₇₅S₂", "family": "stacked monolayers of transition-metal dichalcogenides", "design": {"first": "Mo0.25W0.75S2", "second": "MoS2"}, "what": "The band offsets of one monolayer on another. The barrier for an electron is the second sheet's conduction edge less the first's, and for a hole the first's valence edge less the second's. Where a sheet's two faces are of different elements, the one named last faces the other sheet. A polar sheet's free structure may be given either way up. No sheet's stability was tested. Structures are Cartesian, in Å.", "method": "Each free sheet is relaxed in r²SCAN+rVV10 within its structure type, after a rough relaxation in PBEsol. Its band edges against the vacuum are HSE06's, with r²SCAN's shift by spin–orbit coupling. A slightly strained common cell, relaxed in r²SCAN+rVV10, adds the dipole that joining makes. It stands for a twisted or incommensurate stack, on which the spacing and binding depend. The sheets' mixing of states and screening of each other are left out, as are excitons, and an alloy is one ordered cell. All is in VASP, without spin polarisation.", "check_against_measurements": {"summary": "Five measured barriers for electrons, all between dichalcogenides of Mo, W or Pt, were missed by 0.07 eV on average, and the difference between two that share a sheet by 0.13 eV, against 0.29 for predicting no change. Three are differences of excitons' energies that neglect their binding, so are probably too small (Baranowski 2017, Catanzaro 2023, Zhao 2024), one is converted from a valence offset (Li 2021, with Goryca 2019's gaps), and the only one from tunnelling spectra was missed by 0.26 eV (Zhang 2025). No polar sheet, no sheet of Zr, Hf or Pd, and no gap or binding energy was checked.", "properties": {"barrier for electrons": {"bar": "missed, with only five measured junctions and four independent changes, where it asks for six of each (their error in a change was 0.13 eV, against 0.29 for predicting none)", "least_change_taken_as_resolved": "0.3 eV"}}, "failed": {"barrier for holes": "an error in a change of 1.12 eV, against a bar of 0.35 and 1.07 for predicting no change, mostly through three doubtful measurements among nine"}}, "caution": "Some of these results are doubtful; see the notes after them.", "first": {"name": "Mo0.25W0.75S2", "formula": "MoW3S8", "structure_type": "trigonal prisms, with the metals ordered in a 2×2 cell", "edges_against_the_facing_vacuum_eV": {"r2SCAN": {"valence": -5.96, "conduction": -4.065}, "HSE06": {"valence": -6.17, "conduction": -3.912}, "HSE06_with_spin_orbit_shift": {"valence": -5.996, "conduction": -3.948}}, "edges_in_this_cell's_zone": ["K", "K"], "gap_eV": 2.048, "least_direct_gap_eV": 2.048, "vacuum_rise_from_far_to_facing_side_eV": -0.0, "before_relaxing": {"symbols": ["S", "Mo", "S", "S", "W", "S", "S", "W", "S", "S", "W", "S"], "cell": [[6.3142, 0.0, 0.0], [-3.1571, 5.468258, 0.0], [0.0, 0.0, 17.153204]], "positions": [[-0.0, 1.822753, 7.0], [0.0, 0.0, 8.576602], [-0.0, 1.822753, 10.153204], [-1.57855, 4.556881, 7.0], [-1.57855, 2.734129, 8.576602], [-1.57855, 4.556881, 10.153204], [3.1571, 1.822753, 7.0], [3.1571, 0.0, 8.576602], [3.1571, 1.822753, 10.153204], [1.57855, 4.556881, 7.0], [1.57855, 2.734129, 8.576602], [1.57855, 4.556881, 10.153204]]}, "relaxed": {"symbols": ["S", "Mo", "S", "S", "W", "S", "S", "W", "S", "S", "W", "S"], "cell": [[6.348721, 0.0, 0.0], [-3.17436, 5.498154, 0.0], [0.0, 0.0, 17.122658]], "positions": [[-0.0, 1.835131, 7.0], [-0.0, 0.0, 8.561329], [-0.0, 1.835131, 10.122658], [-1.58509, 4.580588, 7.0], [-1.58176, 2.752206, 8.561329], [-1.58509, 4.580588, 10.122658], [3.17436, 1.832718, 7.002283], [-0.0, 5.491895, 8.561329], [3.17436, 1.832718, 10.120376], [1.58509, 4.580588, 7.0], [1.58176, 2.752206, 8.561329], [1.58509, 4.580588, 10.122658]]}}, "second": {"name": "MoS2", "formula": "MoS2", "structure_type": "trigonal prisms, like MoS₂", "edges_against_the_facing_vacuum_eV": {"r2SCAN": {"valence": -6.111, "conduction": -4.344}, "HSE06": {"valence": -6.361, "conduction": -4.207}, "HSE06_with_spin_orbit_shift": {"valence": -6.286, "conduction": -4.212}}, "edges_in_this_cell's_zone": ["K", "K"], "gap_eV": 2.074, "least_direct_gap_eV": 2.074, "vacuum_rise_from_far_to_facing_side_eV": 0.0, "before_relaxing": {"symbols": ["S", "Mo", "S"], "cell": [[3.1571, 0.0, 0.0], [-1.57855, 2.734129, 0.0], [0.0, 0.0, 17.153204]], "positions": [[-0.0, 1.822753, 7.0], [0.0, 0.0, 8.576602], [-0.0, 1.822753, 10.153204]]}, "relaxed": {"symbols": ["S", "Mo", "S"], "cell": [[3.174149, 0.0, 0.0], [-1.587075, 2.748894, 0.0], [0.0, 0.0, 17.111484]], "positions": [[-0.0, 1.832596, 7.0], [-0.0, 0.0, 8.555742], [-0.0, 1.832596, 10.111484]]}}, "alignment": "type II, with electrons in MoS₂ and holes in Mo₀.₂₅W₀.₇₅S₂, 1.79 eV apart", "barriers_from_first_into_second_eV": {"electron": -0.258, "hole": 0.284}, "stack": {"principal_strains": [[0.0206, 0.0206], [-0.0194, -0.0194]], "spacing_A": 3.383, "rigid_binding_meV_per_A2": 17.82, "rise_of_second_sheet_by_the_dipole_eV": 0.006, "before_relaxing": {"symbols": ["S", "Mo", "S", "S", "W", "S", "S", "W", "S", "S", "W", "S", "S", "Mo", "S", "S", "W", "S", "S", "W", "S", "S", "W", "S", "S", "Mo", "S", "S", "W", "S", "S", "W", "S", "S", "W", "S", "S", "Mo", "S", "S", "Mo", "S", "S", "Mo", "S", "S", "Mo", "S", "S", "Mo", "S", "S", "Mo", "S", "S", "Mo", "S", "S", "Mo", "S", "S", "Mo", "S", "S", "Mo", "S", "S", "Mo", "S", "S", "Mo", "S", "S", "Mo", "S"], "cell": [[11.222671, 0.0, 0.0], [5.611335, 9.719118, 0.0], [0.0, 0.0, 23.636142]], "positions": [[1.872908, 0.0, 7.0], [0.0, 0.0, 8.561329], [1.872908, 0.0, 10.122658], [4.674881, 1.61772, 7.0], [2.808861, 1.614321, 8.561329], [4.674881, 1.61772, 10.122658], [7.48178, 6.479413, 7.002283], [5.604947, 1e-06, 8.561329], [7.48178, 6.479413, 10.120376], [10.286216, 8.101399, 7.0], [8.420196, 8.104797, 8.561329], [10.286216, 8.101399, 10.122658], [7.484243, 3.239706, 7.0], [5.611335, 3.239706, 8.561329], [7.484243, 3.239706, 10.122658], [10.286216, 4.857426, 7.0], [8.420196, 4.854028, 8.561329], [10.286216, 4.857426, 10.122658], [7.48178, 1e-06, 7.002283], [11.216283, 3.239707, 8.561329], [7.48178, 1e-06, 10.120376], [10.286216, 1.621987, 7.0], [8.420196, 1.625385, 8.561329], [10.286216, 1.621987, 10.122658], [13.095578, 6.479412, 7.0], [11.222671, 6.479412, 8.561329], [13.095578, 6.479412, 10.122658], [4.674881, 8.097132, 7.0], [14.031532, 8.093734, 8.561329], [4.674881, 8.097132, 10.122658], [1.870445, 3.239707, 7.002283], [5.604948, 6.479413, 8.561329], [1.870445, 3.239707, 10.120376], [4.674881, 4.861693, 7.0], [2.808861, 4.865091, 8.561329], [4.674881, 4.861693, 10.122658], [12.827594, 7.895453, 16.636142], [14.122518, 9.141494, 15.0804], [12.827594, 7.895453, 13.524658], [11.964312, 4.904955, 16.636142], [13.259235, 6.150996, 15.0804], [11.964312, 4.904955, 13.524658], [11.101029, 1.914457, 16.636142], [12.395953, 3.160498, 15.0804], [11.101029, 1.914457, 13.524658], [9.806106, 7.147829, 16.636142], [11.10103, 8.393869, 15.0804], [9.806106, 7.147829, 13.524658], [8.942823, 4.157331, 16.636142], [10.237747, 5.403371, 15.0804], [8.942823, 4.157331, 13.524658], [8.079541, 1.166833, 16.636142], [9.374465, 2.412873, 15.0804], [8.079541, 1.166833, 13.524658], [6.784618, 6.400204, 16.636142], [8.079541, 7.646245, 15.0804], [6.784618, 6.400204, 13.524658], [5.921335, 3.409706, 16.636142], [7.216259, 4.655747, 15.0804], [5.921335, 3.409706, 13.524658], [5.058053, 0.419208, 16.636142], [6.352976, 1.665249, 15.0804], [5.058053, 0.419208, 13.524658], [3.763129, 5.65258, 16.636142], [5.058053, 6.89862, 15.0804], [3.763129, 5.65258, 13.524658], [2.899847, 2.662082, 16.636142], [4.194771, 3.908122, 15.0804], [2.899847, 2.662082, 13.524658], [7.6479, 9.390702, 16.636142], [3.331488, 0.917624, 15.0804], [7.6479, 9.390702, 13.524658], [15.849082, 8.643078, 16.636142], [0.31, 0.17, 15.0804], [15.849082, 8.643078, 13.524658]]}, "relaxed": {"symbols": ["S", "Mo", "S", "S", "W", "S", "S", "W", "S", "S", "W", "S", "S", "Mo", "S", "S", "W", "S", "S", "W", "S", "S", "W", "S", "S", "Mo", "S", "S", "W", "S", "S", "W", "S", "S", "W", "S", "S", "Mo", "S", "S", "Mo", "S", "S", "Mo", "S", "S", "Mo", "S", "S", "Mo", "S", "S", "Mo", "S", "S", "Mo", "S", "S", "Mo", "S", "S", "Mo", "S", "S", "Mo", "S", "S", "Mo", "S", "S", "Mo", "S", "S", "Mo", "S"], "cell": [[11.222671, 0.0, 0.0], [5.611335, 9.719118, 0.0], [0.0, 0.0, 23.617855]], "positions": [[1.87509, -6e-06, 7.0], [-0.000679, -7.5e-05, 8.540589], [1.874263, 0.002728, 10.076837], [4.673529, 1.615632, 7.000819], [2.809602, 1.614157, 8.542212], [4.673484, 1.618149, 10.084021], [7.481867, 6.479534, 7.003566], [5.603417, 0.000647, 8.542633], [7.485815, 6.479608, 10.076553], [10.284884, 8.103472, 7.000774], [8.421734, 8.106576, 8.541838], [10.287212, 8.106915, 10.082742], [7.486824, 3.23974, 7.000921], [5.611723, 3.239747, 8.541648], [7.487082, 3.238979, 10.08524], [10.285112, 4.855276, 7.001001], [8.421658, 4.852259, 8.54268], [10.284866, 4.856116, 10.085114], [7.481771, -0.00016, 7.004023], [11.214215, 3.239945, 8.543097], [7.48066, -0.001093, 10.080892], [10.285352, 1.623622, 7.000484], [8.420157, 1.62638, 8.542393], [10.280624, 1.622822, 10.080889], [13.098025, 6.479425, 7.001019], [11.222979, 6.479475, 8.542824], [13.098837, 6.477808, 10.085254], [15.896483, 8.0952, 7.000143], [14.031706, 8.091752, 8.542695], [15.896774, 8.091297, 10.078298], [13.093097, 3.239779, 7.004034], [5.604022, 6.478498, 8.541943], [13.090486, 3.240604, 10.080445], [4.673655, 4.864012, 7.000817], [14.032409, 4.866387, 8.543641], [4.675954, 4.861436, 10.08349], [12.827521, 7.894687, 16.61704], [14.121699, 9.142724, 15.041532], [12.827345, 7.896874, 13.462275], [11.964391, 4.905691, 16.617299], [13.258674, 6.151483, 15.040236], [11.964736, 4.904481, 13.461381], [11.101385, 1.914249, 16.616847], [12.397345, 3.160968, 15.04088], [11.105571, 1.916082, 13.466711], [9.806547, 7.147872, 16.616858], [11.101011, 8.393441, 15.040385], [9.805051, 7.144445, 13.464578], [8.942234, 4.156521, 16.616597], [10.237691, 5.402451, 15.040698], [8.9426, 4.157116, 13.462257], [8.078978, 1.16724, 16.616491], [9.374951, 2.413104, 15.040548], [8.080678, 1.169275, 13.462814], [6.784566, 6.399943, 16.616838], [8.079311, 7.644847, 15.042576], [6.780337, 6.399659, 13.468476], [5.921483, 3.4096, 16.616977], [7.215726, 4.655121, 15.04062], [5.920145, 3.409552, 13.46169], [5.057764, 0.41938, 16.615685], [6.35289, 1.665387, 15.039461], [5.058597, 0.416611, 13.463268], [3.762694, 5.652926, 16.616676], [5.05686, 6.899033, 15.042321], [3.760332, 5.654799, 13.463338], [2.89998, 2.66178, 16.615809], [4.194871, 3.908319, 15.039948], [2.901869, 2.660796, 13.464269], [7.647697, 9.390531, 16.617855], [3.332482, 0.917192, 15.041235], [7.649155, 9.388254, 13.471376], [15.849108, 8.643753, 16.617502], [0.310472, 0.170602, 15.042969], [15.848768, 8.646898, 13.469888]]}}, "notes_on_the_results": {"warnings": ["One barrier is too near zero for this method to settle the type of alignment."]}, "run_times": ["r²SCAN+rVV10 relaxation of a free sheet in VASP, on 5×5 k-points (12 atoms): 1,694 s on 16 vCPUs (AMD EPYC).", "r²SCAN and HSE06 bands of a free sheet in VASP, on 6×6 k-points (12 atoms): 238 s on 60 vCPUs (Intel Xeon).", "r²SCAN bands of a free sheet with spin–orbit coupling in VASP, on 6×6 k-points (12 atoms): 165 s on 60 vCPUs (Intel Xeon).", "r²SCAN+rVV10 relaxation of a free sheet in VASP, on 10×10 k-points (3 atoms): 214 s on 16 vCPUs (AMD EPYC).", "r²SCAN and HSE06 bands of a free sheet in VASP, on 18×18 k-points (3 atoms): 207 s on 16 vCPUs (AMD EPYC).", "r²SCAN bands of a free sheet with spin–orbit coupling in VASP, on 36×36 k-points (3 atoms): 238 s on 16 vCPUs (AMD EPYC).", "r²SCAN+rVV10 search for the stack's spacing in VASP, on 2×2 k-points (75 atoms): 1,776 s on 16 vCPUs (Intel Xeon).", "r²SCAN+rVV10 relaxation of the stack in VASP, on 2×2 k-points (75 atoms): 2,998 s on 16 vCPUs (AMD EPYC).", "r²SCAN+rVV10 energy and dipole of the stack in VASP, on 2×2 k-points (75 atoms): 1,224 s on 16 vCPUs (AMD EPYC).", "r²SCAN+rVV10 energy and dipole of the stack's lower sheet in VASP, on 2×2 k-points (36 atoms): 456 s on 16 vCPUs (Intel Xeon).", "r²SCAN+rVV10 energy and dipole of the stack's upper sheet in VASP, on 2×2 k-points (39 atoms): 864 s on 16 vCPUs (AMD EPYC)."]}